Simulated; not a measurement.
{"formula": "KNa2AuO2", "space_group": "Pnnm", "property": "Seebeck coefficient against doping and temperature", "of": {"carriers": "holes"}, "method": {"name": "Boltzmann equation at a constant relaxation time, on HSE06's bands with spin–orbit coupling, as our own script fitted them to its levels and r²SCAN's", "program": "The DFT code and BoltzTraP2 26.3.1", "known_error": "In our only tests with gaps over 1 eV in r²SCAN, on three oxides and TiCoSb, whose gaps reach 2.2 eV, it fell short of all 14 measured coefficients, typically by a third. Our checks add no k-points between the lines that a note describes, so a value can occasionally be off by several times what they show, above all where many bands cross near an edge, as in a supercell."}, "notes": ["Each mass is that of one parabolic band with as many holes and the same conductivity or Seebeck coefficient.", "The values without an axis are for grains of all orientations side by side.", "While one sign of carrier conducts, the coefficient depends on how the relaxation time changes with energy, and not on its length. The second set of values has scattering in proportion to the density of states, which in doped crystals missed measurements by more, nearly always falling short, and sometimes had the wrong sign.", "Doping only moves the Fermi level in the static crystal's bands, which is crude at 10²¹ per cm³. Phonon drag and polarons are left out, and whether the crystal can be so doped or so heated isn't calculated.", "The remaining notes are on the crystal's structure and ground state.", "In our tests on compounds of Rh, Ir, Pd, Pt or Au with oxygen or a halogen, the gap in r²SCAN was typically 30 to 50% narrower than HSE06's, which may itself be too wide.", "With spin–orbit coupling a gap in r²SCAN is usually too narrow, so it needn't be nearer the real one than the gap without."], "caution": "Some of these results are doubtful; see the notes after them.", "values": {"net_doping_per_cm3": [1e+18, 1e+19, 1e+20, 1e+21], "seebeck_coefficient_microvolt_per_K": {"300 K": [785, 587, 388, 191], "600 K": [829, 631, 432, 232], "900 K": [860, 661, 462, 264]}, "seebeck_coefficient_with_scattering_by_density_of_states_microvolt_per_K": {"300 K": [753, 554, 356, 158], "600 K": [815, 617, 418, 220], "900 K": [859, 660, 462, 265]}, "seebeck_coefficient_by_axis_microvolt_per_K": {"a": {"300 K": [780, 581, 383, 185], "600 K": [825, 627, 428, 228], "900 K": [859, 661, 462, 264]}, "b": {"300 K": [816, 618, 419, 220], "600 K": [841, 642, 444, 242], "900 K": [864, 665, 467, 267]}, "c": {"300 K": [775, 576, 378, 181], "600 K": [826, 627, 429, 229], "900 K": [857, 658, 460, 261]}}, "conductivity_over_relaxation_time_1e18_per_ohm_m_s": {"300 K": [0.0021, 0.021, 0.21, 1.9], "600 K": [0.0011, 0.011, 0.11, 1.1], "900 K": [0.0008, 0.008, 0.079, 0.75]}, "conductivity_over_relaxation_time_by_axis_1e18_per_ohm_m_s": {"a": {"300 K": [0.0025, 0.025, 0.25, 2.2], "600 K": [0.0013, 0.013, 0.13, 1.2], "900 K": [0.00091, 0.0091, 0.09, 0.85]}, "b": {"300 K": [0.0013, 0.013, 0.13, 1.2], "600 K": [0.00083, 0.0083, 0.083, 0.79], "900 K": [0.0006, 0.006, 0.06, 0.57]}, "c": {"300 K": [0.0025, 0.025, 0.24, 2.2], "600 K": [0.0013, 0.013, 0.13, 1.2], "900 K": [0.00088, 0.0088, 0.088, 0.83]}}, "fermi_level_below_the_valence_band_top_eV": {"300 K": [-0.19, -0.13, -0.07, -0.01], "600 K": [-0.43, -0.31, -0.19, -0.07], "900 K": [-0.68, -0.5, -0.32, -0.14]}, "conductivity_mass_in_electron_masses": {"300 K": [14, 14, 14, 15], "600 K": [25, 25, 25, 27], "900 K": [35, 35, 36, 38]}, "seebeck_mass_in_electron_masses": {"300 K": [9.6, 9.6, 9.5, 8.9], "600 K": [6.7, 6.7, 6.7, 6.3], "900 K": [5.7, 5.7, 5.6, 5.4]}, "highest_power_factor_over_relaxation_time_1e10_W_per_m_K2_s": {"300 K": 6.8, "600 K": 5.7, "900 K": 5.2}, "doping_at_that_power_factor_per_cm3": {"300 K": 1e+21, "600 K": 1e+21, "900 K": 1e+21}, "seebeck_coefficient_at_that_power_factor_microvolt_per_K": {"300 K": 191, "600 K": 232, "900 K": 264}, "gap_of_these_bands_eV": 3.44}, "structure": {"cell": {"a": 5.476, "b": 10.006, "c": 3.914}, "sites": [["K", "2a", 0, 0, 0], ["Na", "4g", 0.4104, 0.2304, 0], ["Au", "2c", 0, 0.5, 0], ["O", "4g", 0.249, 0.6477, 0]], "relaxed_in": "r²SCAN", "starting_structure": "a measured one from the Crystallography Open Database"}, "ground_state": {"method": "r²SCAN", "program": "dft", "energy_above_hull_meV_per_atom": 0, "magnetic_order": "none"}, "notes_on_the_results": {"notes": ["The holes are so heavy that they may hop rather than move in bands, which the calculation assumes.", "The bands are r²SCAN's, corrected by a fit to HSE06's own levels at 42 k-points. Near the edges the fit misses a point that is left out of it by about 2 meV, on average.", "The bands have a gap of 3.44 eV, against a gap of 2.47 eV in r²SCAN with spin–orbit coupling.", "Within 0.3 eV of their top, the valence bands have maxima at the zone-boundary point k = (0.5, 0.5, 0) (one valley, shared by 2 bands, 0.01 eV lower), at the zone-boundary point k = (0, 0.5, 0.5) (one valley, 0.04 eV lower), at the zone-boundary point k = (0.5, 0.5, 0) (one valley, shared by 2 bands, 0.24 eV lower) and at the zone-boundary point k = (0, 0.5, 0.5) (one valley, 0.26 eV lower). Here k is in the reciprocal axes of the conventional cell. Valleys with a barrier of under 15 meV between them count as one. Where two bands cross, the interpolation can make the crossing look like a valley.", "The sums count the calculated bands' states within 1.2 eV of the band edges, with BoltzTraP2's limit on the Fermi function's argument (fd._FD_XMAX) set to 60. For the second set, our script finds the mean squared velocity at each energy in bins of 0.005 meV, on up to eight randomly shifted k-meshes.", "BoltzTraP2 interpolated the bands from 789 k-points that symmetry leaves distinct, and misses further points near the edges by about 1 meV. The crystal's lattice planes lie up to 10.0 Å apart, so each k-point near a band edge was put on a line of 12 across the zone, at right angles to those planes. As a check, the sums were repeated with lines of half as many, and with a Fourier series that is smoother from one line to the next, each time with other random shifts. That changes the given tables of Seebeck coefficients and conductivities by 2% or less, with a coefficient's size taken as at least 86 μV/K and at most 500.", "The highest power factor is sought among the dopings of 10¹⁷ to 10²¹ per cm³ that give the coefficient the carriers' own sign, and leave the Fermi level within 0.5 eV of the gap. At 300, 600 and 900 K it is still rising at one of those limits."]}, "run_times": {"this_property": ["r²SCAN+SOC single point with band energies, 8 runs (12 atoms, 48 k-points): from 10 s (bands at 8 k-points) to 37 s (bands at 76 k-points) on 16 vCPUs, summing to 2.5 min.", "Gaussian-process model of a hybrid's correction to the bands, 3 runs: 1 to 2 s each on 4 vCPUs, summing to 5 s.", "HSE06+SOC single point with band energies, 2 runs (12 atoms, 30 k-points, light settings): 2.2 min (bands at 12 k-points) and 3.1 min (bands at 18 k-points) on 16 vCPUs (Intel Xeon).", "r²SCAN+SOC single point with band energies, 4 runs (12 atoms, 48 k-points): from 24 s (bands at 121 k-points) to 56 s (bands at 122 k-points) on 16 vCPUs (Intel Xeon), summing to 2.7 min.", "BoltzTraP2, band interpolation and Boltzmann transport, 3 runs (12 atoms, 7 bands): from 20 s (789 irreducible k-points) to 28 s (576 irreducible k-points) on 4 vCPUs (AMD EPYC), summing to 73 s.", "BoltzTraP2, band interpolation and search for valleys (12 atoms, 7 bands, 309 irreducible k-points): 11 s on 4 vCPUs (AMD EPYC).", "Together these used 2.9 vCPU-hours."]}}